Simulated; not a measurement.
{"formula": "MgPSe2S", "space_group": "C2/m", "property": "phonon spectrum", "method": {"name": "harmonic phonons by finite displacements in r²SCAN+rVV10", "program": "The DFT code for the forces and phonopy 4.13 for the interpolation, with our own scripts for the force constants and sums", "known_error": "In our tests of r²SCAN on insulators without moments, the highest optical frequency at Γ, without any longitudinal shift, was typically 1.3% from the measured one (91 crystals) and the entropy at 298 K 1.2% (62), with nine in ten within about 6 and 4%, but one soft polar mode was 30% too low."}, "notes": ["The force constants are from frozen waves at 6 distinct wavevectors, on a superlattice that is at least 12 Å across.", "The LO–TO splitting is from Born charges and ε∞ found by perturbation theory with r²SCAN.", "The optical frequencies at Γ are without the shift of the longitudinal modes.", "The sums over the modes are given whether or not the crystal survives to each temperature, and leave out anharmonicity and thermal expansion.", "An instability between the calculated wavevectors could be missed, as could a weak one to a uniform strain.", "The Debye temperature is that of a Debye spectrum with the same mean frequency, and can lie far from the usual one, which rests on the sound waves.", "Wavevectors q are in the reciprocal axes of the conventional cell. After ≡ comes the shortest equivalent one.", "The remaining notes are on the crystal's structure and ground state.", "The gap in r²SCAN+rVV10 is typically 20 to 30% too narrow, by our tests."], "caution": "Some of these results are doubtful; see the notes after them.", "values": {"has_imaginary_modes": false, "highest_frequency_cm-1": 570, "optical_frequencies_at_gamma_cm-1": [60, 91, 92, 113, 124, 139, 141, 148, 161, 178, 182, 183, 197, 207, 219, 233, 243, 249, 250, 291, 293, 364, 450, 459, 502, 541, 559], "highest_longitudinal_frequency_at_gamma_cm-1": 564, "frequencies_at_zone_boundary_cm-1": {"q = (0, 0, 1/2)": [19, 27, 49, 61, 88, 93, 115, 120, 137, 140, 147, 163, 177, 180, 186, 197, 204, 219, 233, 245, 249, 250, 289, 298, 376, 449, 459, 506, 541, 556], "q = (1, 0, 1/2) ≡ (0, 1, 1/2)": [55, 67, 85, 88, 94, 97, 107, 112, 131, 131, 160, 161, 168, 174, 185, 193, 203, 225, 242, 245, 249, 267, 273, 290, 353, 471, 472, 508, 553, 564], "q = (1, 0, 0) ≡ (0, 1, 0)": [58, 66, 82, 85, 95, 97, 112, 114, 130, 134, 154, 164, 168, 172, 183, 191, 206, 224, 242, 246, 250, 269, 271, 292, 353, 462, 479, 507, 558, 564], "q = (1/2, 1/2, 0)": [60, 63, 80, 87, 92, 101, 107, 110, 130, 138, 152, 163, 167, 180, 183, 198, 199, 222, 234, 245, 261, 273, 274, 294, 346, 471, 474, 505, 557, 569], "q = (1/2, 1/2, 1/2)": [61, 65, 81, 86, 92, 97, 106, 111, 134, 139, 148, 163, 165, 180, 182, 198, 199, 223, 233, 246, 261, 271, 278, 289, 346, 466, 476, 509, 560, 566]}, "dispersion_cm-1": {"(ζ, 0, 0)": {"ζ = 0": [0, 0, 0, 60, 91, 92, 113, 124, 139, 141, 149, 161, 178, 182, 183, 197, 207, 233, 243, 249, 250, 261, 291, 295, 367, 450, 459, 502, 559, 561], "ζ = 1/2*": [47, 69, 80, 89, 92, 98, 102, 118, 122, 145, 150, 166, 171, 177, 178, 190, 206, 220, 244, 251, 252, 261, 281, 295, 348, 469, 475, 505, 557, 570], "ζ = 1": [58, 66, 82, 85, 95, 97, 112, 114, 130, 134, 154, 164, 168, 172, 183, 191, 206, 224, 242, 246, 250, 269, 271, 292, 353, 462, 479, 507, 558, 564]}, "(0, ζ, 0)": {"ζ = 0": [0, 0, 0, 60, 91, 92, 114, 124, 139, 141, 148, 161, 182, 183, 186, 197, 207, 219, 233, 243, 250, 283, 291, 293, 364, 459, 473, 502, 541, 559], "ζ = 1/2*": [29, 51, 67, 72, 92, 95, 115, 122, 132, 136, 147, 162, 171, 176, 191, 192, 204, 222, 235, 246, 249, 278, 289, 292, 356, 461, 476, 505, 549, 562], "ζ = 1": [58, 66, 82, 85, 95, 97, 112, 114, 130, 134, 154, 164, 168, 172, 183, 191, 206, 224, 242, 246, 250, 269, 271, 292, 353, 462, 479, 507, 558, 564]}, "(0, 0, ζ)": {"ζ = 0": [0, 0, 0, 60, 91, 92, 113, 124, 139, 141, 149, 161, 178, 182, 183, 197, 207, 219, 233, 243, 249, 250, 291, 297, 377, 450, 459, 502, 541, 559], "ζ = 1/4*": [13, 19, 34, 61, 90, 93, 115, 122, 138, 140, 148, 162, 177, 181, 184, 197, 206, 219, 233, 244, 249, 250, 290, 297, 376, 449, 459, 504, 541, 558], "ζ = 1/2": [19, 27, 49, 61, 88, 93, 115, 120, 137, 140, 147, 163, 177, 180, 186, 197, 204, 219, 233, 245, 249, 250, 289, 298, 376, 449, 459, 506, 541, 556]}}, "density_of_states": {"bin_width_cm-1": 40, "percent_of_modes": [1, 9, 16, 10, 17, 9, 12, 5, 3, 0, 0, 7, 3, 4, 3]}, "mean_frequency_cm-1": 230, "mean_frequency_by_element_cm-1": {"Mg": 219, "P": 398, "Se": 142, "S": 248}, "debye_temperature_of_the_mean_frequency_K": 441, "widest_gap_cm-1": 72, "branch_groups": [{"branches": 24, "range_cm-1": [0, 298], "kinetic_energy_percent": {"Se": 47, "Mg": 24, "S": 21}}, {"branches": 1, "range_cm-1": [346, 377], "kinetic_energy_percent": {"P": 52, "Se": 24, "S": 14}}, {"branches": 2, "range_cm-1": [449, 479], "kinetic_energy_percent": {"P": 82, "Se": 15}}, {"branches": 1, "range_cm-1": [502, 509], "kinetic_energy_percent": {"P": 92}}, {"branches": 2, "range_cm-1": [541, 570], "kinetic_energy_percent": {"P": 63, "S": 35}}], "zero_point_energy_meV_per_atom": 42.8, "vibrational_free_energy_meV_per_atom": {"50 K": 42, "100 K": 39, "200 K": 23, "298 K": -3, "600 K": -122, "1000 K": -338}, "vibrational_entropy_J_per_K_mol_atoms": {"50 K": 3.1, "100 K": 9.5, "200 K": 20.9, "298 K": 29.2, "600 K": 45.5, "1000 K": 57.9}, "isochoric_heat_capacity_J_per_K_mol_atoms": {"50 K": 5.9, "100 K": 12.9, "200 K": 19.5, "298 K": 22.0, "600 K": 24.1, "1000 K": 24.6}, "isochoric_specific_heat_at_298_K_J_per_g_K": 0.448, "mean_on_site_force_constant_N_per_m": {"Mg": 75, "P": 337, "Se": 130, "S": 150}, "rms_displacement_along_one_axis_at_298_K_Å": null, "rms_displacement_along_one_axis_at_0_K_Å": null, "rms_displacement_by_axis_at_298_K_Å": null}, "structure": {"cell": {"a": 6.226, "b": 10.993, "c": 6.979, "beta": 105.9}, "sites": [["Mg", "4g", 0, 0.1645, 0], ["P", "4i", 0.4583, 0, 0.8356], ["Se", "8j", 0.2405, 0.3353, 0.259], ["S", "4i", 0.2449, 0, 0.2342]], "relaxed_in": "r²SCAN+rVV10", "starting_structure": "a calculated one, made by putting other elements into a structure from the Materials Project or the Crystallography Open Database and relaxing it with the learned potential PET-OMat"}, "ground_state": {"method": "r²SCAN+rVV10", "program": "dft", "energy_above_hull_meV_per_atom": 3, "magnetic_order": "none"}, "notes_on_the_results": {"notes": ["No mode is imaginary at the wavevectors that were calculated. Between them the interpolation dips to 12i cm⁻¹ in a few modes, which is probably its own error. Calculated directly at q = (1/4, 0, −1/8), where it gave 8i, the lowest mode is 23 cm⁻¹.", "The zone's boundary is listed only where a wave doubles the cell. The softest mode there has 65% of its kinetic energy on Se, 13% on S, 12% on P and 10% on Mg, and moves the atoms mostly along a.", "The displacements are unsettled and may be far off, and the sums at 50 to 200 K are less sure than the rest, since they rest on the longest waves, which the interpolation makes too soft.", "The dispersion's lines are in the reciprocal axes of the conventional cell, and run from Γ up to the wave that doubles the primitive cell. A point with * is interpolated, which is least sure for the lowest branches, and can make a real mode imaginary. At ζ = 0 the longitudinal modes have their shift for that direction. Here the interpolation may well make the lowest modes too soft."]}, "run_times": {"this_property": ["r²SCAN+rVV10 single point, 2 runs (10 atoms): 14 s (96 k-points) and 25 s (72 k-points) on 4 vCPUs (AMD EPYC).", "r²SCAN+rVV10 single point, 84 runs: from 8 s (10 atoms, 96 k-points) to 62 s (80 atoms, 9 k-points) on 16 vCPUs (AMD EPYC), summing to 25 min.", "r²SCAN DFPT permittivity and Born charges with their ground state (10 atoms, 80 k-points, further k-points of its own for the field's response): 26 s on 16 vCPUs (AMD EPYC).", "phonopy, phonon spectrum and thermal properties from given force constants (10 atoms): 3 s on 4 vCPUs (AMD EPYC).", "phonopy, phonon density of states from given force constants (10 atoms): 2 s on 4 vCPUs (AMD EPYC).", "phonopy, phonon dispersion from given force constants (10 atoms): 2 s on 4 vCPUs (AMD EPYC).", "Together these used 6.8 vCPU-hours."]}}